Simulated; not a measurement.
{"formula": "MgVB4", "space_group": "P6/mmm", "property": "optical response and colour of a metal", "method": {"name": "r²SCAN", "program": "dft", "known_error": "In our tests on 21 metals, its reflectance near 633 nm missed the measured one by 4 percentage points in the median, but by 19 to 28 in copper, TiN and AuAl₂, and in an earlier test by 38 in VN."}, "notes": ["The spectrum is that of independent particles, without local fields or spin–orbit coupling. The free electrons' damping isn't calculated, but taken as 0.1 eV. The transitions between bands are smeared by 0.1 eV, and their lifetimes, which would smooth peaks and dips, are left out.", "A reflectance is a flat surface's at normal incidence, and the colour is that of its mirror reflection in daylight. They and ε are means over polarisations. The film is free-standing and has that mean ε, and the sunlight is AM1.5G. The sphere is far smaller than the wavelength, and a value for a range is a mean over photon energy.", "These are the figures of the magnetic order that is given, and can change much with that order. The plasma energy and colour can be far off if the moments are false.", "The lowest plasmon is taken as the first energy at which ε₁ rises through zero with an ε₂ under 2, or under 5 if that zero is sharp. The strongest peak of energy loss can lie far higher.", "The remaining notes are on the crystal's structure and ground state.", "A non-collinear magnetic order, of which none was calculated, may be lower.", "r²SCAN can give a metal moments that are too large, or that the real one lacks, and can choose the wrong order."], "values": {"unscreened_plasma_energy_of_free_electrons_eV": 3.95, "polarisation_of_plasmon_and_onset": "across c", "lowest_plasmon_eV": 7.4, "interband_onset_eV": null, "reflectance_percent": {"450 nm": 39, "550 nm": 40, "633 nm": 45, "650 nm": 46}, "permittivity_at_633_nm": {"ε1": 0.93, "ε2": 13}, "interband_ε2": {"0.5 eV": 41, "0.75 eV": 20, "1 eV": 17, "1.25 eV": 19, "1.5 eV": 21, "2 eV": 12, "3 eV": 12, "5 eV": 6.4}, "colour_CIELAB": {"L*": 70, "a*": 2, "b*": 2, "C*": 3}, "sunlight_absorbed_by_an_opaque_piece_percent": 50, "daylight_through_a_10_nm_film_percent": 37, "width_of_hyperbolic_range_eV": null, "absorption_of_a_small_sphere_in_water_um2_per_um3": {"400 to 700 nm": 16, "700 to 1350 nm": 6.7}, "mean_interband_ε2_from_800_to_2500_nm": 21}, "structure": {"cell": {"a": 2.994, "c": 6.737}, "sites": [["Mg", "1a", 0, 0, 0], ["V", "1b", 0, 0, 0.5], ["B", "4h", "1/3", "2/3", 0.2694]], "relaxed_in": "r²SCAN", "starting_structure": "a calculated one, made by putting other elements into a structure from the Materials Project or the Crystallography Open Database and relaxing it with the learned potential PET-OMat"}, "ground_state": {"method": "r²SCAN", "program": "dft", "energy_above_hull_meV_per_atom": 14, "magnetic_order": "antiferromagnetic"}, "notes_on_the_results": {"notes": ["The free electrons' plasma energy is 3.95 eV (4.4 across c and 3.0 along c). The plasmon is given for light polarised across c, where the crystal conducts best. That polarisation's ε₁ first rises through zero at 1.13 eV, but with an ε₂ of 21 that is too damped to count as a plasmon. The lowest zero that is sharp, or has little loss, is the plasmon at 7.40 eV. By axis, the lowest plasmons are: 7.40 eV (a zero at 1.13 eV is too damped) across c and none under 8 eV (a zero at 0.87 eV is too damped) along c.", "Up to 8 eV, the mean ε₂ of the transitions between bands has a local peak of 11 at 6.1 eV. For light polarised across c, the ε₂ of the transitions between bands is already over 1 at 0.3 eV, the lowest energy that is looked at, so no onset is given. A clear window, in which it stays under 1 just above the plasmon, is looked for only where the plasmon lies under 5 eV.", "At 633 nm, by axis, ε is −1.1 + 15i across c and 5.0 + 9.8i along c. Depending on the polarisation, the reflectance runs from 36 to 51%, a contrast of 16 points by the unrounded values.", "The absorption of a small sphere of it in water has no strong, clear peak between 0.5 and 5 eV, but rises to 53 μm² per μm³ by 5 eV. The sphere's plasmon needs ε₁ near −3.5 and a small ε₂.", "From 4.17 eV to 5.21 eV, ε₁ is negative for one polarisation and positive for another, and that is the widest of several such stretches. But to count as hyperbolic it has to be larger in size than ε₂ in both, and no such range is 0.05 eV wide. Within that stretch it comes nearest at 4.60 eV, where ε is −2.5 + 9.6i across c and 3.6 + 5.5i along c.", "The order of its spins splits polarisations that the structure makes alike, so its contrast between polarisations and any hyperbolic range may owe something to that order, and aren't given as values."]}, "run_times": {"this_property": ["r²SCAN single point with independent-particle optics (12 atoms, 960 k-points, 84 bands, k·p interpolation between the k-points, spin-polarised): 42 s on 16 vCPUs (AMD EPYC)."]}}